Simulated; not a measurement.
{"series": "Re adatoms on faces of Mo", "what_changes": "the face", "about": "These values are gathered from the members' own records, and the series may have further members that aren't given here. A pair of members is compared in the methods that have both. The methods disagree on it if two put it in opposite orders, each by more than any stated margin, and it's otherwise too close to tell if one is within that margin. Signs are counted likewise. A percentage is null where the mean size is within the margin. Agreement between methods doesn't show that they're right.", "quantities": [{"quantity": "barrier for hopping, in the easiest direction, in eV", "methods_and_checks": ["Plane-wave PAW in the DFT code. Sites and paths were searched on a learned potential that was corrected to each member's first method, and were converged in every semilocal one, while any hybrid's values are single points. A barrier for hopping is the highest saddle on the lowest route that was found from the adatom's lowest site to a copy of it, less that site's energy. On flat faces, mostly of metals, r²SCAN+rVV10's barriers have a median error of 26% against 87 measurements, which misses our mark of 20%."], "members": [{"member": "Mo(100)", "note": "Its own record lists a doubt.", "PBEsol": 1.426, "r²SCAN+rVV10": 1.374, "RPBE": 1.47}, {"member": "Mo(110)", "r²SCAN+rVV10": 0.786, "PBEsol": 0.805, "RPBE": 0.752}, {"member": "Mo(211)", "note": "Its own record lists a doubt, and the adatom is only metastable on the surface. A rearranged structure has an adsorption energy of -7.01 eV in r²SCAN+rVV10.", "r²SCAN+rVV10": 0.784, "PBEsol": 0.771, "RPBE": 0.738}], "agreement": {"margin": 0.02, "all methods": {"on_each_member's_sign": {"agree": 3, "disagree": 0}, "on_each_pair's_order": {"agree": 2, "disagree": 0, "too_close_to_tell": 1}}, "r²SCAN+rVV10 against PBEsol": {"on_each_member's_sign": {"agree": 3, "disagree": 0}, "on_each_pair's_order": {"agree": 2, "disagree": 0, "too_close_to_tell": 1}, "mean_difference": -0.0193, "mean_absolute_difference_as_percent_of_the_mean_size": 2.8, "mean_absolute_difference_in_changes_between_members_as_percent_of_their_mean_size": 9.9}, "RPBE against PBEsol": {"on_each_member's_sign": {"agree": 3, "disagree": 0}, "on_each_pair's_order": {"agree": 2, "disagree": 0, "too_close_to_tell": 1}, "mean_difference": -0.014, "mean_absolute_difference_as_percent_of_the_mean_size": 4.3, "mean_absolute_difference_in_changes_between_members_as_percent_of_their_mean_size": 14.8}}}, {"quantity": "barrier for exchange with a surface atom, in eV", "methods_and_checks": ["Plane-wave PAW in the DFT code. Sites and paths were searched on a learned potential that was corrected to each member's first method, and were converged in every semilocal one, while any hybrid's values are single points. In an exchange the adatom takes a surface atom's place, and that atom becomes the adatom. On flat faces, mostly of metals, r²SCAN+rVV10's barriers have a median error of 26% against 87 measurements, which misses our mark of 20%."], "members": [{"member": "Mo(100)", "note": "Its own record lists a doubt.", "PBEsol": 1.325, "r²SCAN+rVV10": 1.325, "RPBE": 1.369}, {"member": "Mo(211)", "note": "Its own record lists a doubt, and the adatom is only metastable on the surface. A rearranged structure has an adsorption energy of -7.01 eV in r²SCAN+rVV10.", "r²SCAN+rVV10": 1.255, "PBEsol": 1.207, "RPBE": 1.127}], "agreement": {"margin": 0.02, "all methods": {"on_each_member's_sign": {"agree": 2, "disagree": 0}, "on_each_pair's_order": {"agree": 1, "disagree": 0}}, "r²SCAN+rVV10 against PBEsol": {"on_each_member's_sign": {"agree": 2, "disagree": 0}, "on_each_pair's_order": {"agree": 1, "disagree": 0}, "mean_difference": 0.024, "mean_absolute_difference_as_percent_of_the_mean_size": 1.9, "mean_absolute_difference_in_changes_between_members_as_percent_of_their_mean_size": 40.7}, "RPBE against PBEsol": {"on_each_member's_sign": {"agree": 2, "disagree": 0}, "on_each_pair's_order": {"agree": 1, "disagree": 0}, "mean_difference": -0.018, "mean_absolute_difference_as_percent_of_the_mean_size": 4.9, "mean_absolute_difference_in_changes_between_members_as_percent_of_their_mean_size": 105.1}}}, {"quantity": "adsorption energy, in eV", "methods_and_checks": ["Plane-wave PAW in the DFT code. Sites and paths were searched on a learned potential that was corrected to each member's first method, and were converged in every semilocal one, while any hybrid's values are single points. An adsorption energy is from the clean slab and the free atom, and is negative where the atom binds. Against 26 measured adsorption energies of metal atoms, nearly all on metals, r²SCAN+rVV10's median error is 26% (0.53 eV; always guessing the measured median gives 15%), and it binds too strongly in 21. That misses our mark of 10%."], "members": [{"member": "Mo(100)", "note": "Its own record lists a doubt.", "PBEsol": -8.207, "r²SCAN+rVV10": -7.162, "RPBE": -6.564}, {"member": "Mo(110)", "r²SCAN+rVV10": -6.488, "PBEsol": -7.275, "RPBE": -5.847}, {"member": "Mo(211)", "note": "Its own record lists a doubt, and the adatom is only metastable on the surface. A rearranged structure has an adsorption energy of -7.01 eV in r²SCAN+rVV10.", "r²SCAN+rVV10": -6.658, "PBEsol": -7.541, "RPBE": -5.956}], "agreement": {"margin": 0.02, "all methods": {"on_each_member's_sign": {"agree": 3, "disagree": 0}, "on_each_pair's_order": {"agree": 3, "disagree": 0}}, "r²SCAN+rVV10 against PBEsol": {"on_each_member's_sign": {"agree": 3, "disagree": 0}, "on_each_pair's_order": {"agree": 3, "disagree": 0}, "mean_difference": 0.905, "mean_absolute_difference_as_percent_of_the_mean_size": 11.8, "mean_absolute_difference_in_changes_between_members_as_percent_of_their_mean_size": 27.7}, "RPBE against PBEsol": {"on_each_member's_sign": {"agree": 3, "disagree": 0}, "on_each_pair's_order": {"agree": 3, "disagree": 0}, "mean_difference": 1.55, "mean_absolute_difference_as_percent_of_the_mean_size": 20.2, "mean_absolute_difference_in_changes_between_members_as_percent_of_their_mean_size": 23.1}}}]}